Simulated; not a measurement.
{"material": "amorphous In₂O₃", "nominal_atomic_percent": {"In": 40.0, "O": 60.0}, "how_its_cells_were_made": "The learned potential PET-MAD-S 1.6 cooled 6 melts of about 100 atoms (starting temperature 3200 to 3800 K) at 70 to 630 K/ps, with its pressure corrected to DFT's, to 45% of their starting temperature, and then to 300 K in a few ps. VASP, in r²SCAN+rVV10 without spin, then relaxed each glass's atoms and volume at 0 K. Springs kept the hot anions from pairing. So fast a quench leaves more disorder than a real glass has, and the composition may really crystallise or unmix.", "cells": 6, "density": {"method": "The volume that VASP's r²SCAN+rVV10 gave after the learned potential's quench.", "known_error": "It was 4% from the measured density (root mean square) in 45 oxide glasses and dense films.", "g_per_cm3": 6.86}, "thermal_conductivity": {"method": "Calculated by the harmonic theory of Allen and Feldman, in r²SCAN+rVV10 without spin, by our plane-wave PAW DFT code. That relaxed each cell's atoms again at its volume, to 0.003 eV/Å, and found its force constants by perturbation theory, at 500 eV and Γ. They were interpolated to 4×4×4 wavevectors, with the long-ranged forces of the Born charges. A mode's diffusivity sums its couplings to the others by the heat flux, and we gave that sum's delta function a Gaussian's standard deviation of 0.94 to 1 meV, which is four spacings of the lower half of the modes. The modes have Bose–Einstein statistics, and the structure is frozen at every temperature. Anharmonicity, the long free paths of sound waves, any electrons' heat and a film's interfaces are left out.", "known_error": "It usually reads low, and it failed its check on films. For about 55 bulk oxide glasses at room temperature, it gave a median 0.8 of the measured value, and 0.65 to 1.1 for eight in ten. About a quarter of those were measured as diffusivities, which we multiplied by our own heat capacities. For 19 oxide and nitride films the median was 0.8 too, but that range was 0.5 to 1.6, and it predicted the changes between one laboratory's films no better than assuming none. In–Zn and In–Ga–Zn oxides read 0.45 to 0.75, and no oxide of Hf or Zr could be checked. Other temperatures are nearly unchecked, and the cold values can be much lower still, as Si₃N₄'s was at 100 K.", "numerical_tests": "In tests on three to fourteen oxide cells each, other k-points, a higher cutoff or HSE06 moved the value at 300 K by under 2%. Twice the atoms moved Al₂O₃'s by 2%, and SiO₂'s by −1 ± 8%. VASP's force constants, with our own sum, agreed within 3% in two cells.", "cautions": ["Some of these results are doubtful; see the notes after them."], "at_300_k_w_per_m_k": 0.802, "its_standard_error_over_the_cells": 0.01, "by_cell_at_300_k_w_per_m_k": {"1": 0.805, "2": 0.789, "3": 0.797, "4": 0.765, "5": 0.81, "6": 0.848}, "thermal_diffusivity_at_300_k_mm2_per_s": 0.326, "by_temperature_w_per_m_k": {"100 K": 0.455, "150 K": 0.596, "200 K": 0.693, "250 K": 0.758, "300 K": 0.802, "400 K": 0.855, "500 K": 0.883, "600 K": 0.899}, "notes_on_the_results": {"cautions": ["In cell 2, the Bragg reflections are near or over our limit for a glass, so there may be some crystalline order.", "In cell 6, some interpolated modes away from Γ are imaginary, and are left out."]}}, "minimum_thermal_conductivity": {"method": "Cahill and Pohl's formula, for comparison, with the speeds of sound from Voigt's averages of VASP's r²SCAN+rVV10 elastic constants. For those a learned potential proposed how the ions follow a strain.", "known_error": "For about 75 oxides and nitrides, the value at 300 K was a median 1.0 times the measured one, and 0.7 to 1.6 for eight in ten. Such cells' Young's moduli average about a fifth under the measured ones, so the speeds are probably a tenth low.", "longitudinal_and_transverse_speeds_km_per_s": [5.03, 2.45], "at_300_k_w_per_m_k": 0.88, "at_high_temperature_w_per_m_k": 0.98}, "thermodynamics": {"method": "Our harmonic sums over the same r²SCAN+rVV10 modes of our DFT code, at constant volume.", "known_error": "They weren't checked against measurements. They leave out anharmonicity, expansion, the glass transition and the configurational entropy.", "heat_capacity_j_per_g_k": {"100 K": 0.165, "150 K": 0.238, "200 K": 0.292, "250 K": 0.331, "300 K": 0.359, "400 K": 0.392, "500 K": 0.411, "600 K": 0.422}, "vibrational_entropy_at_300_k_j_per_k_and_mole_of_atoms": 22.7, "zero_point_energy_mev_per_atom": 59.5}, "vibrations": {"method": "Our sums over the same harmonic r²SCAN+rVV10 modes and Allen–Feldman diffusivities of our DFT code, with the cells pooled. A participation ratio is 1 where all atoms share a mode's energy equally.", "known_error": "They weren't checked against measurements. In four cells of various glasses, VASP's wavenumbers agreed within about 5 cm⁻¹ (root mean square). So small a cell describes the lowest band poorly, and overstates a localised mode's participation ratio.", "columns": ["per cent of the modes", "their mean diffusivity in mm²/s", "per cent of the conductivity at 300 K", "their mean participation ratio at Γ", "per cent of the infrared intensity at Γ, by the Born charges of every cell"], "by_wavenumber_per_cm": {"0 to 50": [2.0, 0.846, 6.6, 0.18, 0.3], "50 to 100": [10.2, 0.466, 18.1, 0.29, 1.3], "100 to 150": [12.8, 0.417, 19.8, 0.32, 2.4], "150 to 200": [10.0, 0.383, 13.9, 0.35, 4.8], "200 to 250": [8.5, 0.256, 7.6, 0.36, 5.8], "250 to 300": [6.8, 0.189, 4.2, 0.3, 10.2], "300 to 350": [6.8, 0.238, 5.1, 0.27, 14.6], "350 to 400": [6.8, 0.28, 5.7, 0.28, 16.0], "400 to 450": [7.1, 0.299, 5.9, 0.27, 16.7], "450 to 500": [7.0, 0.276, 4.9, 0.29, 10.9], "500 to 550": [6.8, 0.246, 3.9, 0.27, 7.3], "550 to 600": [6.5, 0.194, 2.7, 0.22, 4.0], "600 to 650": [5.2, 0.138, 1.4, 0.15, 3.2], "650 to 700": [2.9, 0.06, 0.3, 0.06, 1.8], "700 to 750": [0.7, 0.021, 0.0, 0.04, 0.6]}}, "dielectric_response": {"method": "Perturbation theory in r²SCAN+rVV10 by our DFT code, on a shifted 2×2×2 mesh, with the ions' part from the harmonic modes at Γ. One soft mode can dominate that part in a cell, so these are medians over every cell.", "known_error": "These weren't themselves checked against measurements. In 356 oxide cells both constants were a median 2% above those of a method in VASP, whose static constant erred by about 25% against measured oxides. That one was 1.6 to 1.8 times too high for five of nine films with much La or Zr, and only 0.4 to 0.6 of the four highest measured constants, those of Nb₂O₅, SrTa₂O₆, LaLuO₃ and a bismuth borate.", "electronic_dielectric_constant": 4.54, "static_dielectric_constant": 16.8, "mean_born_charges_e": {"In": 3.25, "O": -2.17}}, "notes_on_the_results": {"remarks": ["3 of the 6 melts showed Bragg peaks at first, and ended amorphous only when cooled again, faster."]}, "run_times": ["r²SCAN+rVV10 relaxation, perturbation theory with a field and Allen–Feldman sums in our DFT code, 6 runs (100 atoms): 655 to 763 s each on 16 vCPUs (AMD EPYC)."]}